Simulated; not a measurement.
{"formula": "CaTiO(PO4)", "space_group": "C2/c", "property": "band gap and magnetic moments under pressure", "method": {"name": "r²SCAN+U (U = 1.4 eV on Ti), from cells of slightly less and more volume with the shape and atoms relaxed, at 0 K", "program": "dft", "known_error": "In our tests of r²SCAN on nine mostly stiff crystals without moments, the gap's dE/d ln V was on average 1.0 eV from the measured one and its dE/dP 7 meV per GPa, though a soft crystal's error per GPa can be many times that, and those tests say nothing of a magnet's slopes."}, "notes": ["The remaining notes are on the crystal's structure and ground state.", "r²SCAN+U can choose the wrong magnetic order, or give one to a crystal that really has none.", "A U can give moments to a compound with one d electron that really has none, as it does the metal SrVO₃, and VO₂, whose ions really pair."], "caution": "Some of these results are doubtful; see the notes after them.", "structure": {"cell": {"a": 6.624, "b": 8.836, "c": 6.95, "beta": 112.17}, "sites": [["Ca", "4e", 0, 0.3327, 0.25], ["Ti", "4a", 0, 0, 0], ["P", "4e", 0, 0.678, 0.25], ["O", "4e", 0, 0.0814, 0.25], ["O", "8f", 0.1108, 0.2215, 0.6357], ["O", "8f", 0.1644, 0.4269, 0.9115]], "relaxed_in": "r²SCAN+U (U = 1.4 eV on Ti)", "starting_structure": "a calculated one from the Alexandria database"}, "values": {"gap_slope_with_pressure_meV_per_GPa": -5.6, "gap_slope_with_log_volume_eV": 0.62, "least_direct_gap_slope_with_log_volume_eV": 0.62, "log_moment_slope_with_log_volume": 0.07, "hydrostatic_bulk_modulus_GPa": 111}, "ground_state": {"method": "r²SCAN+U", "program": "dft", "energy_above_hull_meV_per_atom": 2, "band_gap_eV": 2.0, "magnetic_order": "antiferromagnetic", "kind_of_order_is_decided_in_this_method": false}, "notes_on_the_results": {"notes": ["With 2% less and more volume (steps of 0.02 in ln V), and the shape and atoms relaxed, in the same magnetic order, the pressure changes by +2.33 and −2.10 GPa, which is a bulk modulus of 111 GPa. Each 1% of volume changes a by 0.45%, b by 0.18% and c by 0.40%, and the angles too.", "The r²SCAN+U gap changes by −12 meV when squeezed and by +13 meV when stretched, so dE/d ln V is 0.62 eV and dE/dP is −5.6 meV per GPa.", "The gap stays direct, so the least direct gap has nearly the same slope.", "The integral of the spin density's size, which is 0.14 μB per atom, changes by −0.13% when squeezed and by +0.14% when stretched, so d ln m/d ln V is 0.07.", "A slope of under 1 eV in the volume is within the method's error, so even its sign is unsure.", "The remaining notes are on the crystal's structure and ground state.", "The magnetic order is undecided, since the lowest states are too close to rank with confidence.", "The gap depends on the order: in r²SCAN+U and on the same k-points, another state, with a net moment of 1.0 μB per formula unit, has a gap that is 0.15 eV narrower."]}, "run_times": {"this_property": ["r²SCAN+U relaxation in a fixed cell, 9 runs (32 atoms, 120 k-points, spin-polarised): from 29 s (2 steps) to 95 s (5 steps) on 16 vCPUs, summing to 8.2 min.", "r²SCAN+U single point with band energies, 3 runs (32 atoms, 120 k-points, bands at 34 k-points, spin-polarised): 43 to 51 s each on 16 vCPUs (Intel Xeon), summing to 2.3 min.", "Together these used 2.8 vCPU-hours."]}}